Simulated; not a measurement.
{"formula": "Cs2LiFe3F12", "space_group": "R-3m", "property": "refractive index and optical absorption", "method": {"name": "r²SCAN+U by independent particles, moved to HSE06's gap, without excitons, local fields, phonons or spin–orbit coupling", "program": "dft", "known_error": "We have no test on magnets, and in our tests on 54 other crystals with direct gaps over 1.2 eV, it missed the refractive index measured below the gap by 3% on average."}, "notes": ["In a magnet one shift for all transitions is crude, and those within an ion's own shell, which colour many such crystals, are missing. Its magnetic order, with its orbitals, has less symmetry than the given structure, and so adds to any difference between polarisations. Domains, or warmth, would average that part out.", "The onsets share the error of HSE06's gap. In our tests on 44 magnetic insulators of 3d metals, HSE06 missed the measured gap, mostly an edge of absorption, by 0.7 eV on average, and was usually too wide.", "Coordinates of k are in the reciprocal axes of the conventional cell.", "The remaining notes are on the crystal's structure and ground state.", "In our tests on five chlorides and bromides, the gap in r²SCAN with a U was up to 1.5 eV too narrow. We have tested no fluoride, whose gap may be several eV too narrow.", "r²SCAN+U can choose the wrong magnetic order, or give one to a crystal that really has none."], "caution": "Some of these results are doubtful; see the notes after them.", "values": {"refractive_index_at_long_wavelengths": 1.53, "electronic_permittivity": 2.33, "refractive_index_at_589_nm": 1.54, "refractive_index_at_589_nm_by_polarisation": {"across c": 1.52, "along c": 1.58}, "birefringence_at_long_wavelengths": 0.059, "birefringence_at_589_nm": 0.066, "abbe_number": 43, "onset_of_direct_absorption_at_1_per_μm_eV": 4.75, "onset_above_band_gap_eV": 0.5, "onset_of_direct_absorption_at_10_per_μm_eV": 5.74, "direct_absorption_at_589_nm_per_μm": 0, "efficiency_of_an_ideal_solar_cell_0.5_μm_thick_by_direct_absorption_percent": 0.0}, "structure": {"cell": {"a": 7.384, "c": 17.695}, "sites": [["Cs", "6c", 0, 0, 0.3681], ["Li", "3a", 0, 0, 0], ["Fe", "9d", 0.5, 0, 0.5], ["F", "18h", 0.1281, 0.8719, 0.1888], ["F", "18h", 0.1319, 0.8681, 0.9361]], "relaxed_in": "r²SCAN+U (U = 2.5 eV on Fe)", "starting_structure": "a guess, made by putting other elements into another crystal's structure, and relaxing or resizing it with learned potentials"}, "ground_state": {"method": "r²SCAN+U", "program": "dft", "energy_above_hull_meV_per_atom": 0, "magnetic_order": "ferrimagnetic", "kind_of_order_is_decided_in_this_method": false}, "notes_on_the_results": {"notes": ["Every transition is moved up by 1.31 eV, which makes the least direct gap 4.46 eV, as in HSE06. The band gap in HSE06 is 4.25 eV, and without a phonon or the flip of a spin nothing is absorbed between the two.", "The transition across r²SCAN+U's least direct gap, at the zone-boundary point k = (0.5, 0, 0.5), is weak: its Kane energy 2|p|²/m is 0.01 eV, as a mean over polarisations (0.02 across c and 0.00 along c). The first transition at that point whose mean Kane energy is 1 eV or more lies 2.16 eV higher.", "Some polarisation reaches 1 per μm at 4.63 eV, and at 5.04 eV all of them do, a spread of 0.41 eV. By axis, it is first reached at 4.68 eV across c and 4.94 eV along c. In between, the strongest absorption falls back to 1.2 per μm, at 4.74 eV.", "Up to 11 eV, the mean ε₂, smoothed by 0.1 eV, has peaks of 1.5 at 6.0 eV and 1.1 at 8.1 eV.", "The order of its spins splits polarisations that the given structure makes alike, so the spread of the onsets is unsure, and the birefringence may owe something to that order.", "The remaining notes are on the crystal's structure and ground state.", "The magnetic order is undecided, since the lowest states are too close to rank with confidence.", "The gap depends on the order: in r²SCAN+U and on the same k-points, another state, with opposed spins and no net moment, has a gap that is 0.24 eV wider.", "A non-collinear magnetic order, of which none was calculated, is likely to be lower.", "In its magnetic order, a distortion shifts atoms by up to 0.02 Å, which is averaged out in the structure that is given."]}, "run_times": {"this_property": ["HSE06 single point with band energies (18 atoms, 3×3×3 k-mesh, bands at 6 k-points, spin-polarised): 69 s on 16 vCPUs (Intel Xeon).", "r²SCAN+U single point with independent-particle optics (18 atoms, 6×6×6 k-mesh, 152 bands, k·p interpolation between the k-points, spin-polarised): 1.9 min on 16 vCPUs (Intel Xeon).", "r²SCAN+U single point with independent-particle optics (18 atoms, 6×6×6 k-mesh, 1 k-point for the optics, 45 empty bands, spin-polarised): 1.7 min on 16 vCPUs (Intel Xeon).", "Together these used 75 vCPU-minutes."]}}